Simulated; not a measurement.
{"formula": "Y3Ag8", "space_group": "C2/m", "property": "optical response and colour of a metal", "method": {"name": "r²SCAN", "program": "dft", "known_error": "In our tests on 21 metals, its reflectance near 633 nm missed the measured one by 4 percentage points in the median, but by 19 to 28 in copper, TiN and AuAl₂, and in an earlier test by 38 in VN."}, "notes": ["The spectrum is that of independent particles, without local fields or spin–orbit coupling. The free electrons' damping isn't calculated, but taken as 0.1 eV. The transitions between bands are smeared by 0.1 eV, and their lifetimes, which would smooth peaks and dips, are left out.", "A reflectance is a flat surface's at normal incidence, and the colour is that of its mirror reflection in daylight. They and ε are means over polarisations. The film is free-standing and has that mean ε, and the sunlight is AM1.5G. The sphere is far smaller than the wavelength, and a value for a range is a mean over photon energy.", "r²SCAN puts the filled d bands of Ag too high, so any transitions from them begin too low, in a true metal by some tenths of an eV.", "The lowest plasmon is taken as the first energy at which ε₁ rises through zero with an ε₂ under 2, or under 5 if that zero is sharp. The strongest peak of energy loss can lie far higher. Over 8 eV ε₁ often grazes zero, so the plasmon can be many eV wide, and another zero could have counted. Its energy hasn't been tested against measurement."], "structure": {"cell": {"a": 9.58, "b": 4.214, "c": 11.544, "beta": 105.47}, "sites": [["Y", "2a", 0, 0, 0], ["Y", "4i", 0.1097, 0, 0.6457], ["Ag", "4i", 0.1617, 0, 0.2698], ["Ag", "4i", 0.273, 0, 0.9079], ["Ag", "4i", 0.3672, 0, 0.5424], ["Ag", "4i", 0.4459, 0, 0.1762]], "relaxed_in": "r²SCAN", "starting_structure": "a calculated one from the Alexandria database"}, "values": {"unscreened_plasma_energy_of_free_electrons_eV": 3.86, "least_unscreened_plasma_energy_over_polarisations_eV": 3.01, "polarisation_of_plasmon_and_onset": "in the direction in which the crystal conducts best", "lowest_plasmon_eV": 10.19, "interband_onset_eV": null, "reflectance_percent": {"450 nm": 49, "550 nm": 55, "633 nm": 57, "650 nm": 58}, "permittivity_at_633_nm": {"ε1": -4.8, "ε2": 13}, "interband_ε2": {"0.5 eV": 75, "0.75 eV": 52, "1 eV": 32, "1.25 eV": 21, "1.5 eV": 16, "2 eV": 13, "3 eV": 7.6, "5 eV": 6.4}, "plasmonic_quality_−ε1/ε2_at_633_nm": 0.37, "colour_CIELAB": {"L*": 79, "a*": -1, "b*": 6, "C*": 6}, "sunlight_absorbed_by_an_opaque_piece_percent": 39, "daylight_through_a_10_nm_film_percent": 35, "width_of_hyperbolic_range_eV": 0.0, "absorption_of_a_small_sphere_in_water_um2_per_um3": {"400 to 700 nm": 26, "700 to 1350 nm": 6.1}, "mean_interband_ε2_from_800_to_2500_nm": 36}, "ground_state": {"method": "r²SCAN", "program": "dft", "energy_above_hull_meV_per_atom": 62, "magnetic_order": "none"}, "notes_on_the_results": {"notes": ["The free electrons' plasma energy is 3.86 eV (4.4 along b, 4.1 along c and 3.0 perpendicular to the bc plane). The plasmon is given for light polarised in the direction in which the crystal conducts best. That polarisation's ε₁ first rises through zero at 3.77 eV, but with an ε₂ of 4.8 that is too damped to count as a plasmon. With such a loss a zero counts only if its width is under a fifth of its energy, and this one's width is 2.09 eV. The lowest zero that is sharp, or has little loss, is the plasmon at 10.19 eV.", "For light polarised in the direction in which the crystal conducts best, the ε₂ of the transitions between bands is already over 1 at 0.3 eV, the lowest energy that is looked at, so no onset is given. A clear window, in which it stays under 1 just above the plasmon, is looked for only where the plasmon lies under 5 eV.", "At 633 nm, by axis, ε is −8.8 + 13i along b, −7.9 + 13i at 3° from c and 2.1 + 14i nearly perpendicular to the bc plane. Depending on the polarisation, the reflectance runs from 46 to 64%, a contrast of 18 points.", "The absorption of a small sphere of it in water has no strong, clear peak between 0.5 and 5 eV, but rises to 63 μm² per μm³ by 5 eV. The sphere's plasmon needs ε₁ near −3.5 and a small ε₂.", "From 1.40 eV to 3.35 eV, ε₁ is negative for one polarisation and positive for another, and that is the widest of several such stretches. But to count as hyperbolic it has to be larger in size than ε₂ in both, and no such range is 0.05 eV wide. Within that stretch it comes nearest at 1.64 eV, where ε is −13 + 16i along c and 2.9 + 15i perpendicular to the bc plane."]}, "run_times": {"this_property": ["r²SCAN single point with independent-particle optics (11 atoms, 288 k-points, 144-point k-mesh for the optics, 174 bands, k·p interpolation between the k-points): 30 s on 16 vCPUs (AMD EPYC)."]}}